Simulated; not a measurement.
{"formula": "CaYNi4", "space_group": "F-43m", "property": "magnetic moments under pressure", "method": {"name": "r²SCAN, from cells of slightly less and more volume with the shape and atoms relaxed, at 0 K", "program": "dft", "known_error": "In our tests of r²SCAN on three strongly magnetic metals, the net moment's fall with pressure was within 12% of the measured one in two of them, but three times too small in YFe₂, and in 29 crystals whose d ln m/d ln V was 1 or more, another meta-GGA found no magnetic order in half, and typically differed by a factor of two in the rest."}, "caution": "Some of these results are doubtful; see the notes after them.", "values": {"log_moment_slope_with_log_volume": null, "hydrostatic_bulk_modulus_GPa": 114}, "structure": {"cell": {"a": 7.113}, "sites": [["Ca", "4a", 0, 0, 0], ["Y", "4c", 0.25, 0.25, 0.25], ["Ni", "16e", 0.6251, 0.6251, 0.6251]], "relaxed_in": "r²SCAN", "starting_structure": "a calculated one from the Open Quantum Materials Database"}, "ground_state": {"method": "r²SCAN", "program": "dft", "energy_above_hull_meV_per_atom": 29, "magnetic_order": "ferromagnetic", "kind_of_order_is_decided_in_this_method": false}, "notes_on_the_results": {"notes": ["With 2% less and more volume (steps of 0.02 in ln V), and the shape and atoms relaxed, in the same magnetic order, the pressure changes by +2.38 and −2.19 GPa, which is a bulk modulus of 114 GPa.", "The integral of the spin density's size, which is 0.10 μB per atom, changes by −38.77% when squeezed and by +22.45% when stretched. Those make no single slope, as where the spin state changes. The squeezed side alone gives a d ln m/d ln V of 19.39 and the stretched side 11.22, and neither counts as a result.", "The remaining notes are on the crystal's structure and ground state.", "The magnetic order is undecided, since the lowest states are too close to rank with confidence. DFT often gives a metal weak moments that the real one lacks, so this one's may not be real."]}, "run_times": {"this_property": ["r²SCAN relaxation in a fixed cell, 3 runs (6 atoms, 1,024 k-points, spin-polarised): from 10 s (1 step) to 15 s (3 steps) on 16 vCPUs (AMD EPYC), summing to 38 s."]}}